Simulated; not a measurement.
{"title": "On ScF₃(100) at its sixfold site, Si(CH₃)₄ hands one CH₃ to one Sc atom, and leaves with one of the surface's halogen atoms", "sort": "barrier of a ligand exchange", "process": "A model of a step in thermal atomic layer etching. Materials and reagents are varied systematically, so this pair needn't be a known or workable etch.", "equation": "F* + Si(CH₃)₄ → CH₃* + SiF(CH₃)₃", "notation": "A star marks what is bound to the surface. Each gas is the one written molecule, though some would condense or form dimers, as those of Al and Ga do strongly.", "surface": "ScF₃(100) at its sixfold site. The reacting atom is one of the top Sc atoms, chosen for its bonds to F. It starts with 6 F as neighbours, of which 1 F is terminal. Only paths that hand the ligand to that atom were searched.", "series": [{"series": "On fluorides and fluorinated surfaces, Si(CH₃)₄ hands one CH₃ to a metal atom, and leaves with one of the surface's halogen atoms", "what_changes": "the surface", "here": "ScF₃(100) at its sixfold site"}, {"series": "On ScF₃(100) at its sixfold site, a reagent hands one CH₃ to one Sc atom, and leaves with one of the surface's halogen atoms", "what_changes": "the reagent", "here": "Si(CH₃)₄"}, {"series": "On ScF₃(100) at its sixfold site, Si(CH₃)₃L hands one L to one Sc atom, and leaves with one of the surface's halogen atoms", "what_changes": "the ligand L", "here": "CH₃"}, {"series": "On ScF₃(100) at its sixfold site, SiL₄ hands one L to one Sc atom, and leaves with one of the surface's halogen atoms", "what_changes": "the ligand L", "here": "CH₃"}], "method": {"slab": "The slab was cut from the crystal, at r²SCAN+rVV10's lattice, as a stoichiometric and nonpolar one whose ending the learned potential PET-MAD chose. Both its sides were relaxed in r²SCAN+rVV10 before its lowest atoms were held. For this record DFT relaxed all but the 35 held atoms of the slab's 120 (Sc₃₀F₉₀), in a periodic cell of 12.72 by 12.72 Å at 90° (1.62 nm²) that is 30 Å high.", "dft": "Plane-wave PAW DFT, with a cutoff of 570 eV (around which the plane waves fade out), the Γ point alone, Gaussian smearing of 0.02 eV and a dipole correction. Each gas is one molecule in a box, at the same cutoff. Structures were converged on r²SCAN+rVV10's own forces, to 0.03 eV/Å unless a doubt says otherwise, by our optimiser, in which a learned potential only chooses the next point. Each energy is then a single point with a search for lower electronic states, magnetic ones included. The values in HSE06-D3(BJ), rev-vdW-DF2, RPBE and ωB97M-V are such single points on r²SCAN+rVV10's structures, and not those methods' own minima or saddles. RPBE has no dispersion term, so can put a state that dispersion binds, as it does a large adsorbed molecule, far too high.", "search": "Paths were searched with the potential PET-MAD (PET-MAD-S 1.6, learned from r²SCAN without spin), with D3(BJ) added. From 60 choices of reacting atoms it relaxed 224 poses with the bonds half made, tried to climb from 40 of them to saddles, and drove the bonds from 20 other starts, and found 21 paths, repeats included. The choices were of these sorts: Si goes to a terminal F of the same Sc atom; Si goes to a bridging F of the same Sc atom; Si goes to a bridging F that isn't bonded to that Sc atom. 7 of the lowest paths were then tried in DFT. The record gives one that runs downhill from the gas if there is one, and otherwise the lowest, preferring those without side reactions. Each saddle has a negative curvature in DFT, and was followed down on both sides. A lower path, or another reaction altogether, may exist. Any barrier between the gas and the path's start wasn't searched for in DFT. Where a path's products lie above its saddle, it was ranked mostly by their energy in the potential. The potential also searched for deeper bound states, from about 30 starts in which the ligand had already passed. By the potential, none was deep enough for its rise to the products to exceed the path's largest.", "zero_point_terms": "They are harmonic, from the vibrations of 15 atoms at and around the reacting bonds, with all the others held. None is given for a value whose free molecule isn't wholly among those atoms.", "warnings": "The optimiser's points go through the program's interface for dynamics, which can warn of a trajectory's energy whenever the search jumps to an unrelated structure. A real change of electronic state at a given structure shows against its single point, and is then listed as a doubt."}, "known_errors": ["This sort missed our check against the temperatures at which chlorosilanes begin to exchange Cl for F on fluoride powders, which tests only an order. Over 14 cases, the path's highest point over the free reagent in r²SCAN+rVV10 put 16 of 22 like pairs (73%) in the measured order, where the mark was 75% and chance gives 50%. No other reagent or sort of surface was tested. Si(CH₃)₄, which doesn't react, lay above SiCl₄ on 5 of the 5 fluorides that have both values, where the mark was 5 of 6. No single step's measured barrier was found.", "A search with twice the effort and another seed led DFT to a highest saddle or a product over 0.1 eV lower in 8 of 28 repeated cases (by up to 1.19 eV), and to another sort of outcome in 3. On bare oxides alone, it found a lower one in 4 of 7. A finer k-mesh changed 14 cases' energies by 0.003 eV on average (0.4% of their mean size), and by at most 0.01.", "Molecules and crystals passed our check of the changes between like cases, against measured or tabulated enthalpies, which include the vibrations that these energies lack. r²SCAN+rVV10's mean errors, with their shares of the enthalpies' mean size, were 0.17 eV (5%) for 19 sublimations of halides, 0.10 eV (9%) for 13 gaseous dimers and adducts, 0.31 eV (33%) for 9 gas reactions that each exchange two to four F for Cl (half of it from InF₃ alone) and 0.33 eV (35%) for 4 reactions that form gaseous acetylacetonates. In the first two groups its values mostly lie above the enthalpies. On r²SCAN+rVV10's structures the four shares were 4, 8, 50 and 52% in HSE06-D3(BJ); 11, 10, 39 and 46% in rev-vdW-DF2; 43, 42, 41 and 53% in RPBE; 4, 5, 35 and 24% in ωB97M-V.", "Energies are electronic ones, extrapolated to no smearing, with no zero-point, thermal or entropy terms and no spin–orbit coupling. They hold for this slab and coverage, and the slab's size wasn't varied for this case."], "reacting_bonds": {"site_and_mechanism": "Si goes to a terminal F of the same Sc atom", "bonds_to_form": ["C134–Sc30", "Si121–F115"], "bonds_to_break": ["Si121–C134"], "bonds_free_to_break_or_stay": ["F115–Sc30"]}, "outcome": "Two saddles were found on the path. The step's largest rise is from the path's start to the products apart.", "values": [{"quantity": "barrier", "definition": "The energy of saddle 1 less that of the path's start. It's the path's largest rise from a minimum to a later saddle.", "eV": {"r²SCAN+rVV10": 1.85, "HSE06-D3(BJ)": 1.99, "rev-vdW-DF2": 1.93, "RPBE": 2.4, "ωB97M-V": 1.85}, "agreement": "The slab's 4 methods with dispersion span 0.14 eV, or 8% of r²SCAN+rVV10's value.", "zero_point_term_to_add_eV": {"r²SCAN+rVV10": -0.05}}, {"quantity": "saddle's energy from the gas", "definition": "The energy of saddle 1 less that of the reactants apart. It's negative where the saddle lies below the gas's level.", "eV": {"r²SCAN+rVV10": 0.99, "HSE06-D3(BJ)": 1.11, "rev-vdW-DF2": 1.22, "RPBE": 2.3, "ωB97M-V": 0.99}, "agreement": "The slab's 4 methods with dispersion agree on the sign, and span 0.23 eV, or 23% of r²SCAN+rVV10's value. RPBE, without dispersion, has the same sign as r²SCAN+rVV10."}, {"quantity": "reverse barrier", "definition": "The energy of saddle 1 less that of intermediate 1. It's the largest such rise on the way back from the path's end.", "eV": {"r²SCAN+rVV10": 0.86, "HSE06-D3(BJ)": 0.96, "rev-vdW-DF2": 0.85, "RPBE": 1.05, "ωB97M-V": 0.9}, "agreement": "The slab's 4 methods with dispersion span 0.11 eV, or 13% of r²SCAN+rVV10's value.", "zero_point_term_to_add_eV": {"r²SCAN+rVV10": 0.01}}, {"quantity": "largest rise", "definition": "Each method's own largest rise from one state to a later one, between the reactants and the products, among the states that it calculated. In r²SCAN+rVV10 it's from the path's start to the products apart.", "eV": {"r²SCAN+rVV10": 2.04, "HSE06-D3(BJ)": 2.19, "rev-vdW-DF2": 1.95, "RPBE": 2.4, "ωB97M-V": 2.01}, "agreement": "The slab's 4 methods with dispersion span 0.24 eV, or 12% of r²SCAN+rVV10's value."}, {"quantity": "adsorption energy", "definition": "The energy of the path's start less that of the reactants apart. It's negative where the gas binds, before it reacts. Only places near the reacting sites were searched.", "eV": {"r²SCAN+rVV10": -0.87, "HSE06-D3(BJ)": -0.89, "rev-vdW-DF2": -0.71, "RPBE": -0.09, "ωB97M-V": -0.86}, "agreement": "The slab's 4 methods with dispersion agree on the sign, and span 0.18 eV, or 21% of r²SCAN+rVV10's value. RPBE, without dispersion, has the same sign as r²SCAN+rVV10."}, {"quantity": "reaction energy", "definition": "The energy of the products apart less that of the reactants apart. It's negative where the step releases energy. The surface after was relaxed from this path's end, and may not be in its lowest form.", "eV": {"r²SCAN+rVV10": 1.17, "HSE06-D3(BJ)": 1.3, "rev-vdW-DF2": 1.24, "RPBE": 1.43, "ωB97M-V": 1.15}, "agreement": "The slab's 4 methods with dispersion agree on the sign, and span 0.15 eV, or 13% of r²SCAN+rVV10's value. RPBE, without dispersion, has the same sign as r²SCAN+rVV10."}, {"quantity": "reaction energy before anything leaves", "definition": "The energy of the path's end less that of the reactants apart.", "eV": {"r²SCAN+rVV10": 0.28, "HSE06-D3(BJ)": 0.45, "rev-vdW-DF2": 0.57, "RPBE": 1.63, "ωB97M-V": 0.28}, "agreement": "The slab's 4 methods with dispersion agree on the sign, and span 0.29 eV, or 104% of r²SCAN+rVV10's value. RPBE, without dispersion, has the same sign as r²SCAN+rVV10."}, {"quantity": "desorption energy of what leaves", "definition": "The energy of the products apart less that of the path's end. It includes the surface's relaxation afterwards, and no barrier to it was searched for.", "eV": {"r²SCAN+rVV10": 0.89, "HSE06-D3(BJ)": 0.85, "rev-vdW-DF2": 0.67, "RPBE": -0.21, "ωB97M-V": 0.88}, "agreement": "The slab's 4 methods with dispersion agree on the sign, and span 0.22 eV, or 25% of r²SCAN+rVV10's value. RPBE, without dispersion, has the opposite sign to r²SCAN+rVV10."}, {"quantity": "reaction energy once the surface has settled", "definition": "The same equation's energy, with the surface after in the lowest form that a separate search found for the ligand on that atom. It was relaxed by DFT, at a cutoff of 570 eV throughout, and no path to it was calculated. This record's doubts don't cover that form.", "eV": {"r²SCAN+rVV10": 1.01, "rev-vdW-DF2": 1.04, "RPBE": 1.04, "HSE06-D3(BJ)": 0.99, "ωB97M-V": 0.97}, "agreement": "The slab's 4 methods with dispersion agree on the sign, and span 0.07 eV, or 7% of r²SCAN+rVV10's value. RPBE, without dispersion, has the same sign as r²SCAN+rVV10."}], "rate_constants": {"about": "log₁₀ of rates in s⁻¹ over one saddle at one site, by harmonic transition-state theory. Each takes its method's energies, and r²SCAN+rVV10's quantum vibrations of the atoms that the zero-point terms cover, with those under 50 cm⁻¹ raised to that. The spread is that of the methods with dispersion. It isn't the whole error, since tunnelling, other paths, anharmonic motion and the other atoms' entropy are left out. None is given where a barrier is too low for the theory, or from a molecule that the method binds by under 3kT. They haven't been checked against measurements, and aren't rates of growth or etching.", "tables": [{"of": "From the path's start over saddle 1. The molecule can desorb instead, so this doesn't rank gases by how readily they react. The products lie above this saddle, so the whole step can be far slower.", "rates": [{"celsius": 150, "log10_per_second": {"r²SCAN+rVV10": -9.6, "HSE06-D3(BJ)": -11.3, "rev-vdW-DF2": -10.4, "RPBE": null, "ωB97M-V": -9.6}, "spread_in_decades": 1.7}, {"celsius": 250, "log10_per_second": {"r²SCAN+rVV10": -5.4, "HSE06-D3(BJ)": -6.8, "rev-vdW-DF2": -6.1, "RPBE": null, "ωB97M-V": -5.4}, "spread_in_decades": 1.4}, {"celsius": 350, "log10_per_second": {"r²SCAN+rVV10": -2.6, "HSE06-D3(BJ)": -3.8, "rev-vdW-DF2": -3.2, "RPBE": null, "ωB97M-V": -2.6}, "spread_in_decades": 1.2}]}, {"of": "Backwards from intermediate 1 over saddle 1. The molecule can desorb instead, so this doesn't rank gases by how readily they react.", "rates": [{"celsius": 150, "log10_per_second": {"r²SCAN+rVV10": 1.3, "HSE06-D3(BJ)": 0.2, "rev-vdW-DF2": 1.5, "RPBE": -0.9, "ωB97M-V": 0.9}, "spread_in_decades": 1.3}, {"celsius": 250, "log10_per_second": {"r²SCAN+rVV10": 3.3, "HSE06-D3(BJ)": 2.4, "rev-vdW-DF2": 3.4, "RPBE": 1.5, "ωB97M-V": 3.0}, "spread_in_decades": 1.0}, {"celsius": 350, "log10_per_second": {"r²SCAN+rVV10": 4.7, "HSE06-D3(BJ)": 3.9, "rev-vdW-DF2": 4.8, "RPBE": 3.2, "ωB97M-V": 4.4}, "spread_in_decades": 0.9}]}]}, "states": {"about": "All of these are r²SCAN+rVV10's, unless a key names another method. An atom's number is its place in the cell, and a bonded neighbour is any atom within about 1.3 times the sum of the covalent radii, which at a saddle can be a mere contact. Energies count from the surface before the step, with any arriving gas far away. An imaginary wavenumber is from DFT's curvature along a direction that the optimiser's model gave, so its size is a lower limit. Stiff vibrations are the harmonic ones above 1300 cm⁻¹, of the atoms around the reacting bonds alone. A slab's gap and edges are those of the whole thin slab at its k-points, surface states and underside included, so they aren't the material's own. Where a molecule has no bound empty level, its LUMO is a state of its box. The dipole is the whole cell's, and is positive where its positive end is on top.", "in_order": [{"state": "the surface before the step", "is": "a minimum", "lengths_Å": {"F115–Sc30": 1.83}, "bonded_neighbours_Å": {"Sc30": "F115 1.83, F93 2.07, F106 2.07, F110 2.07, F92 2.07, F90 2.15", "F115": "Sc30 1.83"}, "bader_charges_e": {"Sc30": 2.25, "F115": -0.69}, "gap_eV": {"r²SCAN+rVV10": 5.96, "HSE06-D3(BJ)": 7.66}, "band_edges_from_the_vacuum_eV": {"r²SCAN+rVV10": {"highest_filled": -10.08, "lowest_empty": -4.12}, "HSE06-D3(BJ)": {"highest_filled": -11.18, "lowest_empty": -3.52}}, "dipole_e_Å": 0.01}, {"state": "the arriving gas", "is": "a molecule of SiC₄H₁₂", "lengths_Å": {"Si121–C134": 1.87}, "stiff_vibrations_per_cm": [1454, 1455, 3019, 3096, 3097], "bonded_neighbours_Å": {"Si121": "C130 1.87, C134 1.87, C122 1.87, C126 1.87", "C134": "H135 1.09, H137 1.09, H136 1.09, Si121 1.87"}, "bader_charges_e": {"Si121": 2.94, "C134": -0.72}, "homo_lumo_gap_eV": {"r²SCAN+rVV10": 7.08, "HSE06-D3(BJ)": 7.36}}, {"state": "the path's start", "is": "a minimum", "energy_eV": -0.87, "lengths_Å": {"C134–Sc30": 4.49, "Si121–F115": 4.11, "Si121–C134": 1.91, "F115–Sc30": 1.84}, "stiff_vibrations_per_cm": [1440, 1459, 2969, 3088, 3099], "bonded_neighbours_Å": {"Sc30": "F115 1.84, F93 2.04, F106 2.07, F110 2.07, F92 2.07, F90 2.13", "F115": "Sc30 1.84", "Si121": "C130 1.86, C126 1.86, C122 1.86, C134 1.91", "C134": "H137 1.09, H135 1.10, H136 1.10, Si121 1.91, Sc21 2.53"}, "bader_charges_e": {"Sc30": 2.26, "F115": -0.71, "Si121": 2.94, "C134": -0.78, "sum over the atoms from the gas": 0.1}, "gap_eV": {"r²SCAN+rVV10": 4.05, "HSE06-D3(BJ)": 5.31}, "dipole_e_Å": 0.53, "other_bonds_since_the_reactants": "Sc21–C134 formed"}, {"state": "saddle 1", "is": "a saddle", "energy_eV": 0.99, "lengths_Å": {"C134–Sc30": 3.78, "Si121–F115": 1.87, "Si121–C134": 2.64, "F115–Sc30": 2.02}, "angles_deg": {"Si121–C134–Sc30": 70, "F115–Sc30–C134": 44, "C134–Si121–F115": 71, "Sc30–F115–Si121": 156}, "imaginary_wavenumber_per_cm": 189, "stiff_vibrations_per_cm": [1381, 1431, 3008, 3148, 3196], "bonded_neighbours_Å": {"Sc30": "F93 1.97, F90 2.01, F115 2.02, F106 2.03, F92 2.04, F110 2.07", "F115": "Si121 1.87, Sc30 2.02", "Si121": "C122 1.86, C126 1.87, C130 1.88, F115 1.87", "C134": "H137 1.08, H135 1.09, H136 1.09, Sc21 2.29"}, "bader_charges_e": {"Sc30": 2.29, "F115": -0.85, "Si121": 2.88, "C134": -0.5}, "gap_eV": {"r²SCAN+rVV10": 2.82, "HSE06-D3(BJ)": 3.99}, "dipole_e_Å": 0.82, "other_bonds_since_the_reactants": "Sc21–C134 formed"}, {"state": "intermediate 1", "is": "a minimum", "energy_eV": 0.12, "lengths_Å": {"C134–Sc30": 4.33, "Si121–F115": 1.69, "Si121–C134": 4.33, "F115–Sc30": 2.13}, "stiff_vibrations_per_cm": [1422, 1430, 2972, 3052, 3055], "bonded_neighbours_Å": {"Sc30": "F93 1.94, F90 1.98, F106 2.02, F92 2.04, F110 2.06, F115 2.13", "F115": "Si121 1.69, Sc30 2.13", "Si121": "F115 1.69, C126 1.84, C122 1.84, C130 1.86", "C134": "H137 1.10, H135 1.10, H136 1.10, Sc21 2.20"}, "bader_charges_e": {"Sc30": 2.29, "F115": -0.87, "Si121": 3.03, "C134": -0.49}, "gap_eV": {"r²SCAN+rVV10": 2.17, "HSE06-D3(BJ)": 3.44}, "dipole_e_Å": 1.02, "other_bonds_since_the_reactants": "Sc21–C134 formed"}, {"state": "saddle 2", "is": "a saddle", "energy_eV": 0.32, "lengths_Å": {"C134–Sc30": 3.05, "Si121–F115": 1.67, "Si121–C134": 3.83, "F115–Sc30": 2.18}, "angles_deg": {"Si121–C134–Sc30": 65, "F115–Sc30–C134": 65, "C134–Si121–F115": 46, "Sc30–F115–Si121": 151}, "imaginary_wavenumber_per_cm": 80, "stiff_vibrations_per_cm": [1424, 1437, 2918, 3036, 3090], "bonded_neighbours_Å": {"Sc30": "F93 1.97, F106 2.02, F90 2.02, F92 2.04, F110 2.15, F115 2.18", "F115": "Si121 1.67, Sc30 2.18", "Si121": "F115 1.67, C126 1.84, C122 1.84, C130 1.87", "C134": "H135 1.09, H136 1.09, H137 1.11, Sc21 2.26"}, "bader_charges_e": {"Sc30": 2.28, "F115": -0.88, "Si121": 3.04, "C134": -0.52}, "gap_eV": {"r²SCAN+rVV10": 2.99, "HSE06-D3(BJ)": 4.21}, "dipole_e_Å": 1.12, "other_bonds_since_the_reactants": "Sc21–C134 formed"}, {"state": "the path's end", "is": "a minimum", "energy_eV": 0.28, "lengths_Å": {"C134–Sc30": 2.55, "Si121–F115": 1.66, "Si121–C134": 3.79, "F115–Sc30": 2.24}, "stiff_vibrations_per_cm": [1422, 1459, 2908, 3027, 3087], "bonded_neighbours_Å": {"Sc30": "F93 2.01, F106 2.03, F92 2.05, F90 2.07, F115 2.24, F110 2.27, C134 2.55", "F115": "Si121 1.66, Sc30 2.24", "Si121": "F115 1.66, C122 1.84, C126 1.85, C130 1.87", "C134": "H136 1.09, H135 1.10, H137 1.11, Sc21 2.37, Sc30 2.55"}, "bader_charges_e": {"Sc30": 2.25, "F115": -0.88, "Si121": 3.04, "C134": -0.55}, "gap_eV": {"r²SCAN+rVV10": 3.76, "HSE06-D3(BJ)": 5.01}, "dipole_e_Å": 1.16, "other_bonds_since_the_reactants": "Sc21–C134 and Sc21–H137 formed"}, {"state": "the surface after the step", "is": "a minimum", "lengths_Å": {"C134–Sc30": 2.35}, "stiff_vibrations_per_cm": [1432, 1448, 2936, 2985, 3047], "bonded_neighbours_Å": {"Sc30": "F93 2.01, F92 2.04, F106 2.04, F90 2.05, F110 2.19, C134 2.35", "C134": "H136 1.10, H137 1.10, H135 1.11, Sc30 2.35, Sc21 2.50"}, "bader_charges_e": {"Sc30": 2.21, "C134": -0.6}, "gap_eV": {"r²SCAN+rVV10": 3.87, "HSE06-D3(BJ)": 5.15}, "band_edges_from_the_vacuum_eV": {"r²SCAN+rVV10": {"highest_filled": -7.52, "lowest_empty": -3.65}, "HSE06-D3(BJ)": {"highest_filled": -8.17, "lowest_empty": -3.02}}, "dipole_e_Å": 0.42, "other_bonds_since_the_reactants": "Sc21–C134 formed"}, {"state": "the leaving gas", "is": "a molecule of SiC₃H₉F", "lengths_Å": {"Si121–F115": 1.61}, "bonded_neighbours_Å": {"F115": "Si121 1.61", "Si121": "F115 1.61, C130 1.86, C126 1.86, C122 1.86"}, "bader_charges_e": {"F115": -0.88, "Si121": 3.06}, "homo_lumo_gap_eV": {"r²SCAN+rVV10": 7.31, "HSE06-D3(BJ)": 7.63}}]}, "structures": {"about": "Positions in Å of the reacting groups and the atoms that hold them, with the vacuum along +z. The minima and saddles are r²SCAN+rVV10's. The slab is periodic in its plane, so two bonded atoms may be printed a cell apart.", "the path's start": "Sc21 -1.24 -3.82 15.95; Sc30 0.01 -0.02 16.35; F90 0.15 0.08 14.22; F92 -1.93 0.67 16.10; F93 -0.58 -1.93 15.95; F106 1.99 -0.65 16.31; F110 0.67 1.94 16.33; F115 -0.20 -0.25 18.16; Si121 -0.87 -3.66 20.36; C122 -2.32 -2.69 21.01; H123 -2.33 -1.68 20.59; H124 -3.27 -3.16 20.76; H125 -2.27 -2.59 22.10; C126 -0.81 -5.39 21.05; H127 0.05 -5.93 20.65; H128 -0.72 -5.38 22.14; H129 -1.71 -5.95 20.79; C130 0.74 -2.75 20.62; H131 0.70 -1.77 20.15; H132 0.96 -2.62 21.68; H133 1.57 -3.31 20.17; C134 -1.10 -3.81 18.48; H135 -1.18 -2.77 18.12; H136 -0.20 -4.32 18.12; H137 -2.02 -4.39 18.29", "saddle 1": "Sc21 -1.24 -3.80 16.06; Sc30 -0.03 -0.02 16.16; F90 -0.04 0.36 14.19; F92 -1.94 0.66 16.38; F93 -0.69 -1.81 15.67; F106 1.89 -0.63 15.93; F110 0.65 1.91 16.43; F115 0.20 -0.59 18.09; Si121 0.97 -1.52 19.52; C122 0.46 -0.11 20.62; H123 0.71 0.87 20.20; H124 -0.63 -0.13 20.77; H125 0.92 -0.20 21.60; C126 1.05 -3.00 20.67; H127 1.43 -3.89 20.17; H128 1.75 -2.72 21.47; H129 0.09 -3.22 21.13; C130 2.69 -1.41 18.77; H131 2.85 -0.45 18.26; H132 3.44 -1.50 19.56; H133 2.83 -2.28 18.12; C134 -0.57 -3.19 18.16; H135 -1.25 -2.38 18.43; H136 0.43 -2.91 17.81; H137 -0.55 -4.00 18.88", "saddle 2": "Sc21 -1.20 -3.63 15.97; Sc30 -0.07 -0.18 16.13; F90 0.10 0.42 14.21; F92 -1.93 0.60 16.40; F93 -0.74 -1.75 15.15; F106 1.86 -0.76 16.08; F110 0.61 1.85 16.31; F115 0.47 0.08 18.23; Si121 1.60 0.08 19.46; C122 2.00 1.86 19.73; H123 2.55 2.27 18.88; H124 1.10 2.44 19.91; H125 2.65 1.97 20.60; C126 0.75 -0.75 20.87; H127 0.48 -1.78 20.62; H128 1.41 -0.78 21.75; H129 -0.16 -0.22 21.15; C130 3.07 -0.88 18.83; H131 3.66 -0.23 18.18; H132 3.73 -1.15 19.66; H133 2.77 -1.82 18.35; C134 -0.67 -2.59 17.90; H135 -1.22 -1.78 18.40; H136 0.38 -2.56 18.22; H137 -1.07 -3.50 18.38", "the path's end": "Sc21 -1.19 -3.56 15.88; Sc30 -0.10 -0.29 16.16; F90 0.10 0.39 14.22; F92 -1.94 0.58 16.38; F93 -0.74 -1.78 14.97; F106 1.86 -0.79 16.08; F110 0.60 1.86 16.29; F115 0.57 0.22 18.24; Si121 1.70 0.23 19.46; C122 2.09 2.01 19.72; H123 2.61 2.43 18.86; H124 1.18 2.59 19.91; H125 2.75 2.14 20.57; C126 0.86 -0.59 20.88; H127 0.62 -1.63 20.66; H128 1.51 -0.58 21.76; H129 -0.06 -0.08 21.14; C130 3.17 -0.74 18.84; H131 3.74 -0.11 18.15; H132 3.84 -0.98 19.66; H133 2.85 -1.70 18.40; C134 -0.65 -2.21 17.75; H135 -1.18 -1.45 18.33; H136 0.35 -2.32 18.19; H137 -1.17 -3.13 18.09"}, "run_times": ["search for a molecule's low forms with the learned potential OrbMol-v2, 2 runs (14 to 17 atoms): 22 to 34 s each on 8 vCPUs (AMD EPYC).", "search for the step's paths with the learned potential PET-MAD and D3(BJ) (137 atoms): 5,838 s on 16 vCPUs (Intel Xeon).", "r²SCAN+rVV10 relaxation, with the learned potential PET-MAD choosing the steps, 7 runs (120 to 137 atoms): 62 to 529 s each on 16 vCPUs (AMD EPYC, Intel Xeon).", "r²SCAN+rVV10 single point, with a search for lower electronic states, 12 runs (120 to 137 atoms): 87 to 435 s each on 16 vCPUs (AMD EPYC, AMD EPYC 9755, Intel Xeon, Intel Xeon 6975P-C).", "r²SCAN+rVV10 relaxation of a molecule in the DFT code, with the learned potential PET-MAD choosing the steps, 3 runs (14 to 17 atoms): 24 to 26 s each on 8 vCPUs (AMD EPYC).", "r²SCAN+rVV10 single point of a molecule in the DFT code, with a search for lower electronic states, 5 runs (14 to 17 atoms): 28 to 65 s each on 8 vCPUs (AMD EPYC, AMD EPYC 9755).", "r²SCAN+rVV10 search for saddles and their ends in the DFT code, with the learned potential PET-MAD choosing the steps (137 atoms): 6,234 s on 16 vCPUs (AMD EPYC).", "rev-vdW-DF2 single point of a molecule in the DFT code, with a search for lower electronic states, 4 runs (14 to 17 atoms): 20 to 41 s each on 8 vCPUs (AMD EPYC).", "RPBE single point of a molecule in the DFT code, with a search for lower electronic states, 4 runs (14 to 17 atoms): 11 to 24 s each on 8 vCPUs (AMD EPYC).", "HSE06-D3(BJ) single point of a molecule in the DFT code, with a search for lower electronic states, 3 runs (14 to 17 atoms): 30 to 38 s each on 8 vCPUs (AMD EPYC).", "ωB97M-V single point of a molecule in the DFT code, with a search for lower electronic states, 2 runs (14 to 17 atoms): 81 to 95 s each on 8 vCPUs (AMD EPYC).", "rev-vdW-DF2 single point, with a search for lower electronic states, 4 runs (120 to 137 atoms): 55 to 147 s each on 16 vCPUs (AMD EPYC, Intel Xeon).", "RPBE single point, with a search for lower electronic states, 4 runs (120 to 137 atoms): 38 to 126 s each on 16 vCPUs (AMD EPYC, Intel Xeon).", "HSE06-D3(BJ) single point, with a search for lower electronic states, 2 runs (120 to 123 atoms): 439 to 1,115 s each on 16 vCPUs (AMD EPYC, Intel Xeon).", "ωB97M-V single point, with a search for lower electronic states (120 atoms): 3,091 s on 16 vCPUs (Intel Xeon).", "rev-vdW-DF2 single points on 5 structures in the DFT code, with a search for lower electronic states (137 atoms): 329 s on 16 vCPUs (AMD EPYC).", "RPBE single points on 5 structures in the DFT code, with a search for lower electronic states (137 atoms): 232 s on 16 vCPUs (AMD EPYC).", "HSE06-D3(BJ) single points on 5 structures in the DFT code, with a search for lower electronic states (137 atoms): 98 s on one H100.", "ωB97M-V single points on 5 structures in the DFT code, with a search for lower electronic states (137 atoms): 293 s on one H100.", "r²SCAN+rVV10 force constants by finite differences in the DFT code, 7 runs (120 to 137 atoms): 827 to 2,996 s each on 16 vCPUs (AMD EPYC, AMD EPYC 9755, Intel Xeon).", "r²SCAN+rVV10 force constants by finite differences in the DFT code, 2 runs (14 to 17 atoms): 199 to 207 s each on 8 vCPUs (AMD EPYC, AMD EPYC 9755).", "HSE06-D3(BJ) single point, with a search for lower electronic states, 2 runs (120 to 137 atoms): 23 to 24 s each on one H100.", "ωB97M-V single point, with a search for lower electronic states (137 atoms): 51 s on one H100.", "search for bound states with the learned potential PET-MAD and D3(BJ) (137 atoms): 291 s on 16 vCPUs (Intel Xeon).", "ωB97M-V single point, with a search for lower electronic states (120 atoms): 54 s on one H200.", "search for low forms with the learned potential PET-MAD and D3(BJ) (123 atoms): 1,782 s on 16 vCPUs (AMD EPYC).", "a run of the DFT code that needed more memory (123 atoms): 796 s on 16 vCPUs (AMD EPYC).", "ωB97M-V single point, with a search for lower electronic states (123 atoms): 1,868 s on 32 vCPUs (Intel Xeon).", "r²SCAN+rVV10 relaxation of a molecule in the DFT code, with the learned potential OrbMol-v2 choosing the steps, 2 runs (14 to 17 atoms): 19 to 21 s each on 16 vCPUs (AMD EPYC).", "HSE06-D3(BJ) single point of a molecule in the DFT code, with a search for lower electronic states (17 atoms): 10 s on one H200.", "ωB97M-V single point of a molecule in the DFT code, with a search for lower electronic states, 2 runs (14 to 17 atoms): 18 s each on one H200.", "a run of the DFT code that needed more memory (14 atoms): 55 s on 8 vCPUs (AMD EPYC)."]}